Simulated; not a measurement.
{"formula": "Sr3Te2S", "space_group": "I4/mmm", "property": "effective masses", "method": {"name": "r²SCAN+rVV10 without spin–orbit coupling or phonons, as the bare bands' conductivity masses, averaged over each edge's carriers at 300 K", "program": "The DFT code and BoltzTraP2 26.3.1", "known_error": "In our tests against HSE06 with spin–orbit coupling, r²SCAN's mean masses were 8% off for the electrons of 12 semiconductors and 13% off for the holes of nine, which were mostly too light."}, "notes": ["A carrier's mass is the harmonic mean over directions.", "The distance to the next band is the least at one k-point, among the states within 0.1 eV of the edge.", "Spin–orbit coupling on its heavy atoms can change the masses markedly.", "Spin–orbit coupling splits a degenerate valence top, and can make the holes' density-of-states mass lighter.", "Coordinates of k are in the reciprocal axes of the conventional cell.", "The remaining notes are on the crystal's structure and ground state.", "The gap in r²SCAN+rVV10 is typically 20 to 30% too narrow, by our tests.", "With spin–orbit coupling a gap in r²SCAN+rVV10 is usually too narrow, so it needn't be nearer the real one than the gap without."], "values": {"electron_mass_mₑ": 0.38, "electron_masses_by_direction_mₑ": {"in the ab plane": 0.31, "along c": 0.69}, "electron_density_of_states_mass_mₑ": 0.54, "effective_density_of_conduction_states_at_300_K_per_cm3": 1e+19, "conduction_bottom_at": "zone-boundary point k = (0, 0, 1)", "distance_to_the_next_conduction_band_eV": 0.52, "hole_mass_mₑ": 0.59, "hole_masses_by_direction_mₑ": {"in the ab plane": 0.44, "along c": 1.8}, "hole_density_of_states_mass_mₑ": 1.0, "effective_density_of_valence_states_at_300_K_per_cm3": 2.7e+19, "valence_top_at": "Γ", "distance_to_the_next_valence_band_eV": 0.0}, "structure": {"cell": {"a": 4.589, "c": 19.305}, "sites": [["Sr", "2a", 0, 0, 0], ["Sr", "4e", 0, 0, 0.3433], ["Te", "4e", 0, 0, 0.168], ["S", "2b", 0, 0, 0.5]], "relaxed_in": "r²SCAN+rVV10", "starting_structure": "a calculated one from the Alexandria database"}, "ground_state": {"method": "r²SCAN+rVV10", "program": "dft", "energy_above_hull_meV_per_atom": 64, "magnetic_order": "none"}, "notes_on_the_results": {"notes": ["Two bands meet at the valence top, to within 5 meV."]}, "run_times": {"this_property": ["r²SCAN+rVV10 single point with band energies, 2 runs (6 atoms, 75 k-points): 8 s (bands at 30 k-points) and 23 s (bands at 92 k-points) on 4 vCPUs.", "r²SCAN+rVV10 single point with band energies, 4 runs (6 atoms, 75 k-points): from 5 s (bands at 209 k-points) to 21 s (bands at 320 k-points) on 16 vCPUs, summing to 43 s.", "BoltzTraP2, band interpolation and Boltzmann transport (6 atoms, 5 bands, 554 irreducible k-points): 12 s on 4 vCPUs (AMD EPYC).", "Together these used 14 vCPU-minutes."]}}